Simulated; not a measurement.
{"formula": "ScPtBi", "space_group": "F-43m", "property": "lattice thermal conductivity", "of": {"temperature_K": 300}, "method": {"name": "the phonons' Boltzmann equation with three-phonon, four-phonon and isotope scattering but none by electrons, and wave-like tunnelling between branches, on forces from r²SCAN", "program": "The DFT code, phono3py 4.13 and FourPhonon 1.3, with our own scripts for the force constants", "known_error": "In our test of r²SCAN near 300 K on 44 crystals that are bonded in three dimensions, it lay typically 13% above single crystals' measured values and 50% above polycrystals', and one in ten was off by a factor of 2. None of those was a metal or a magnet, or held hydrogen."}, "notes": ["The conductivity is a mean over directions, for the perfect lattice as it is at 0 K, whether or not that survives to this temperature.", "The force constants were fitted to the forces in 78 randomly displaced supercells, without the long-range forces of Born charges, which need a gap.", "In r²SCAN the crystal has no gap, or one of under 0.1 eV. Heat that electrons carry, which is most of a good metal's, is left out, and so is their scattering of phonons. In our test, InAs, InSb and black phosphorus, whose calculated gaps are under 0.1 eV, came within 13% of their measured conductivities. Cu, TiC and θ-TaN came within 15% of the lattice's part in published calculations that have that scattering, but W was 4 times as high. Al was about 2 to 3.5 times as high as published even without it. TiN, HfN, TaC and NbC, which were checked for their high values, were 4 to 9 times as high as published lattice parts.", "The strongest bonds set the cubic forces' share, which says little of a loosely held atom.", "The carriers' medians are weighted by the heat that each mode carries, and that of the free path needn't be the product of the other two. These medians follow whichever modes still carry the heat, so more scattering can raise them.", "Branches are counted from the lowest at each wavevector.", "The phonons' mesh has 4,913 wavevectors, and a listed mode's share of the heat is that of all its equivalent wavevectors together. The modes nearest Γ also stand for the longer waves that the mesh misses, so their shares, and those of the lowest frequencies, depend on the mesh.", "The grains' walls are taken to scatter every phonon.", "The crystal is taken as perfectly ordered, and any mixing of its elements on one kind of site, as in a solid solution, would usually lower the conductivity, and greatly if their masses differ widely.", "The heat capacity and the diffusivity too are the vibrations' alone.", "The supercells' electrons are smeared by 0.2 eV, which weakens any anomaly that comes from the Fermi surface.", "Wavevectors q are in the reciprocal axes of the conventional cell.", "The vibrations are calculated without spin–orbit coupling, which can shift them with such heavy atoms."], "caution": "The crystal's structure or ground state is in some doubt; see the notes after the results.", "values": {"conductivity_W_per_m_K": 12, "isotopically_pure_conductivity_W_per_m_K": 12, "conductivity_in_100_nm_grains_W_per_m_K": 5.9, "frequency_below_which_heat_is_carried_in_100_nm_grains_cm-1": {"50%": 58, "90%": 122}, "percent_of_heat_by_the_lowest_three_branches_in_100_nm_grains": 85, "lattice_thermal_diffusivity_mm2_per_s": 6.9, "isochoric_heat_capacity_MJ_per_m3_K": 1.75, "heat_carriers": {"median_free_path_nm": 87, "median_speed_km_per_s": 1.8, "median_lifetime_ps": 51, "percent_of_heat_capacity_that_carries_half_the_heat": 2.0}, "frequency_below_which_heat_is_carried_cm-1": {"50%": 50, "90%": 87}, "percent_of_heat_by_frequency_cm-1": {"0 to 20": 9, "20 to 40": 24, "40 to 60": 38, "60 to 80": 16, "80 to 100": 5, "100 to 120": 2, "120 to 140": 2, "over 140": 4}, "percent_of_heat_by_branch": {"1": 27, "2": 27, "3": 38, "4": 3, "5": 0, "6": 1, "7 to 9": 4}, "modes_that_carry_the_most_heat": [{"branch": 3, "at": "q = (1/17, 1/17, 1/17)", "equivalent_wavevectors": 8, "frequency_cm-1": 21, "speed_km_per_s": 4.0, "lifetime_ps": 210, "percent_of_heat": 4.9}, {"branch": 3, "at": "q = (4/17, 2/17, 0)", "equivalent_wavevectors": 24, "frequency_cm-1": 51, "speed_km_per_s": 3.3, "lifetime_ps": 110, "percent_of_heat": 3.5}, {"branch": 3, "at": "q = (3/17, 1/17, 1/17)", "equivalent_wavevectors": 24, "frequency_cm-1": 39, "speed_km_per_s": 3.6, "lifetime_ps": 75, "percent_of_heat": 3.1}, {"branch": 3, "at": "q = (2/17, 0, 0)", "equivalent_wavevectors": 6, "frequency_cm-1": 23, "speed_km_per_s": 3.8, "lifetime_ps": 200, "percent_of_heat": 3.0}, {"branch": 3, "at": "q = (3/17, 3/17, 1/17)", "equivalent_wavevectors": 24, "frequency_cm-1": 50, "speed_km_per_s": 3.4, "lifetime_ps": 93, "percent_of_heat": 2.9}, {"branch": 1, "at": "q = (1/17, 1/17, 1/17)", "equivalent_wavevectors": 8, "frequency_cm-1": 10, "speed_km_per_s": 2.0, "lifetime_ps": 410, "percent_of_heat": 2.4}, {"branch": 2, "at": "q = (1/17, 1/17, 1/17)", "equivalent_wavevectors": 8, "frequency_cm-1": 10, "speed_km_per_s": 2.0, "lifetime_ps": 410, "percent_of_heat": 2.4}, {"branch": 3, "at": "q = (4/17, 2/17, 2/17)", "equivalent_wavevectors": 24, "frequency_cm-1": 56, "speed_km_per_s": 3.2, "lifetime_ps": 77, "percent_of_heat": 2.2}], "heat_capacity_weighted_anharmonic_linewidth_percent_of_frequency": 0.54, "cubic_forces_at_classical_thermal_displacements_percent_of_harmonic": 17, "four_phonon_percent_of_heat_carrying_phonons_scattering": 8, "tunnelling_percent_of_conductivity": 0}, "structure": {"cell": {"a": 6.487}, "sites": [["Sc", "4a", 0, 0, 0], ["Pt", "4c", 0.25, 0.25, 0.25], ["Bi", "4b", 0.5, 0.5, 0.5]], "relaxed_in": "r²SCAN", "starting_structure": "a calculated one, made by putting other elements into a structure from the Materials Project or the Crystallography Open Database and relaxing it with the learned potential PET-OMat"}, "ground_state": {"method": "r²SCAN", "program": "dft", "energy_above_hull_meV_per_atom": 0, "magnetic_order": "none"}, "notes_on_the_results": {"notes": ["The conductivity would be 10% higher without four-phonon scattering, and 1% lower in the relaxation-time approximation.", "Our own correction for the longest sound waves, which phono3py's mesh samples poorly, gives 8% of the conductivity.", "By the fitted force constants, the lowest optical mode at Γ is 133 cm⁻¹, with 51% of its kinetic energy on Pt and 49% on Bi; and the lowest mode of the waves that double the cell, at L, is 62 cm⁻¹, moving the atoms mostly across the wavevector, with 57% of its kinetic energy on Pt and 40% on Bi. A mode can be low because its atoms are heavy, so these shares needn't show which atom is held most loosely.", "A separate calculation of its harmonic spectrum, by frozen waves, found no imaginary mode at its own wavevectors.", "The remaining notes are on the crystal's structure and ground state.", "The ground state's bands, in r²SCAN, touch or overlap only slightly, and that functional can close a real gap."]}, "run_times": {"this_property": ["Drawing of randomly displaced supercells: 1 s on 4 vCPUs (AMD EPYC).", "r²SCAN single point, 76 runs: from 11 s (18 atoms, 48 k-points) to 59 s (30 atoms, 80 k-points) on 16 vCPUs (AMD EPYC), summing to 24 min.", "r²SCAN single point, 6 runs (18 atoms, 36 k-points): 25 to 33 s each on 4 vCPUs (AMD EPYC), summing to 2.9 min.", "phono3py and FourPhonon, phonon Boltzmann transport with three-phonon scattering and randomly sampled four-phonon processes, after a fit of force constants to given forces (3 atoms, 4,913 three-phonon q-points): 82 s on 16 vCPUs (AMD EPYC).", "Together these used 7.0 vCPU-hours."]}}